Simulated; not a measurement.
{"material": "amorphous SiO₂/largely crystalline HfO₂ with an oxide layer of 50% Al and 50% Ca", "family": "dipole layers between amorphous silica and largely crystalline hafnia", "design": {"dopant": "Ca", "codopant": "Al", "share": 50}, "added_cations_1e14_per_cm2": {"Al": 3.63, "Ca": 3.63}, "method": "Learned potentials made this structure. NEP89 quenched the two films, and PET-MAD relaxed them, and then, with every mass set to 25 u, melted the middle of the stack at 5000 K, held it at 3200 K for 4.5 ps, cooled it to 1400 K in 9 ps and then to 100 K, and relaxed it. r²SCAN at 500 eV (PAW, Γ point, dipole correction) then relaxed it for up to 12 steps, towards 0.12 eV/Å. Atoms tagged 0 stayed where the potentials put them, and those tagged 2 moved as one body. The undoped stacks' and crystalline oxides' values were calculated beforehand in the DFT code, with the same PAW files. A threshold shift is the vacuum step of a blank, which is the same stack with a layer of HfO₂, less this stack's.", "check_against_measurements": "This method missed its check: for six elements, differences between mean shifts were 0.32 V off, where 0.25 was allowed and predicting no change gives 0.44. That supports a large change's direction, and not its size. The other quantities are unchecked. Measured with Al alone, in other stacks: +40 mV for each 10¹⁴/cm² (Suarez-Segovia et al., IEEE Electron Device Letters), and +0.12 V for 0.56 nm of its oxide (Zheng et al., IEEE Transactions on Electron Devices, 2022). No measured shift was compared for Ca.", "limits": "There is no silicon channel, gate metal or fixed charge, and the layer was put at the interface by hand. The potentials have no explicit long-range electrostatics. PET-MAD's energies favour large dipoles more than r²SCAN's do, so it probably exaggerates differences between layers. The slab's free faces can set its gap. The melt's height is fixed by an assumed volume for each oxide, which the added thickness mostly repeats.", "note": "This is one small glass. Its step scatters from glass to glass by 0.6 to 1.2 V, depending on the layer, so only the mean of many is a prediction. A state's shares are as the DFT code divides it among the atoms, and another division would give other shares.", "zero_of_the_shifts": "The blank only adds HfO₂ to HfO₂, which should shift nothing, yet its vacuum step lies 0.26 ± 0.05 V from that of the stack with no layer, for an unknown cause. So the zero of these shifts is unsure by about that much, and those from the blank were mostly more negative than the measured ones.", "threshold_shift_of_all_cells_V": {"mean": -0.407, "standard_error": 0.08, "cells": 128, "mean_from_the_stack_with_no_layer": -0.143}, "r2SCAN": {"vacuum_step_hafnia_less_silica_eV": -1.695, "slab_gap_eV": 3.264, "highest_filled_state_shares": {"O": 0.94, "Si": 0.04, "Hf": 0.0, "Al": 0.0, "Ca": 0.02}, "lowest_empty_state_shares": {"O": 0.39, "Si": 0.0, "Hf": 0.6, "Al": 0.0, "Ca": 0.0}, "threshold_shift_V": -0.001, "largest_force_left_eV_per_angstrom": 0.101, "dopants": {"Al": {"effective_coordination_number": 3.96, "oxygen_bond_angstrom": 1.759, "share_of_its_oxygens_on_Si": 0.46, "share_of_its_oxygens_on_Hf": 0.31}, "Ca": {"effective_coordination_number": 4.33, "oxygen_bond_angstrom": 2.354, "share_of_its_oxygens_on_Si": 0.52, "share_of_its_oxygens_on_Hf": 0.43}}, "Si_O_Si_bridges": 43, "oxygens_on_one_Si": 11, "O_O_bonds": 0}, "structure_from_the_learned_potentials": {"cell_angstrom": [10.5, 10.5, 28.0], "elements": "O O O O O Si Si O O O O O O O Si O O Si O O O Si Si Si Si O O Si O O O Si O Si O O O O O O O Si O O O Si O Si O O Si Si O O Si O Si O O Si Si O O O Si O Si O O Si O Si O O O O Hf Hf O Hf Hf O O O O O O O O Hf O O Hf Hf O Hf O Hf Hf O O O Hf O Hf Hf O Hf O Hf O O O O Hf O Hf Hf O Hf O Hf O Hf O O O O O O O O O O O O O O O Hf Hf Hf O O O O Al O Al O Ca Ca O Al O O Ca O Al Ca O O", "tags": "000100001100000111100001011101001111100100100110101111101101001110011110211212212211111222212122211111211222112122121222111211122212112221212112111111111111111111", "positions_angstrom": [[8.595, 2.858, 5.001], [7.49, 2.323, 7.311], [4.572, 2.184, 7.595], [4.584, 6.325, 12.346], [8.938, 7.068, 8.252], [7.246, 3.088, 5.902], [4.482, 1.883, 6.006], [7.182, 4.684, 6.184], [7.704, 3.26, 11.503], [4.547, 0.073, 9.368], [0.291, 10.341, 7.665], [3.583, 8.041, 5.549], [9.866, 8.601, 5.959], [5.073, 6.066, 6.113], [10.054, 2.414, 5.603], [9.805, 4.942, 11.354], [1.663, 5.09, 12.083], [4.835, 1.68, 9.152], [3.73, 2.281, 10.26], [5.875, 2.416, 5.322], [7.478, 7.368, 6.151], [3.532, 6.531, 6.153], [8.811, 2.454, 8.233], [4.408, 7.869, 11.817], [6.568, 6.095, 6.688], [8.853, 3.761, 9.163], [0.592, 7.369, 11.208], [3.922, 1.836, 11.81], [2.935, 6.519, 7.674], [6.193, 2.275, 9.8], [10.207, 0.818, 5.265], [3.209, 9.513, 6.137], [7.086, 2.806, 15.625], [0.719, 8.936, 10.86], [0.934, 9.703, 12.297], [3.374, 0.346, 12.079], [9.027, 1.155, 9.157], [2.65, 5.409, 5.339], [6.499, 6.269, 8.309], [3.144, 2.789, 12.81], [4.184, 0.282, 5.761], [2.167, 3.931, 5.88], [3.506, 4.98, 9.601], [8.343, 9.506, 7.778], [10.048, 2.59, 7.213], [7.661, 6.842, 9.294], [5.477, 1.991, 12.265], [9.527, 10.202, 8.675], [7.57, 5.64, 10.409], [0.786, 3.398, 5.177], [6.81, 4.444, 15.608], [2.411, 9.879, 12.929], [9.925, 9.402, 10.017], [4.08, 8.103, 10.226], [0.69, 5.75, 11.01], [2.064, 4.099, 7.515], [3.465, 9.352, 9.322], [3.266, 8.476, 12.86], [1.741, 9.798, 5.541], [8.525, 4.322, 10.626], [8.673, 8.107, 6.983], [3.147, 9.31, 7.739], [1.991, 9.456, 9.994], [5.757, 8.692, 12.123], [7.163, 9.151, 11.411], [3.262, 2.797, 5.476], [2.335, 5.307, 8.585], [7.336, 8.183, 10.104], [7.03, 0.197, 10.937], [6.986, 1.713, 11.619], [2.338, 10.336, 14.496], [0.245, 10.005, 6.075], [3.928, 2.868, 22.932], [4.672, 1.374, 17.068], [5.362, 3.264, 19.203], [1.486, 2.867, 22.993], [1.119, 2.898, 17.714], [2.636, 4.617, 22.567], [9.136, 8.116, 20.978], [9.008, 7.989, 18.896], [0.047, 6.366, 21.468], [9.177, 9.872, 22.929], [0.283, 6.931, 19.069], [2.761, 2.814, 19.029], [3.247, 6.681, 18.56], [5.051, 9.991, 19.385], [8.954, 7.988, 16.794], [9.176, 2.871, 22.931], [6.735, 2.869, 22.986], [2.635, 1.117, 22.566], [6.416, 1.119, 21.168], [2.683, 4.394, 17.075], [7.882, 4.618, 22.56], [3.779, 4.594, 18.83], [1.486, 9.865, 22.992], [0.049, 2.868, 21.463], [9.138, 1.125, 20.975], [0.743, 0.038, 15.916], [3.462, 0.641, 18.729], [7.838, 2.825, 18.829], [2.937, 4.671, 14.437], [2.13, 1.274, 16.913], [2.635, 8.116, 22.569], [7.548, 0.556, 17.569], [9.643, 5.907, 16.609], [5.297, 6.369, 21.458], [6.412, 4.619, 21.169], [7.882, 8.118, 22.561], [8.307, 9.037, 12.521], [6.376, 2.209, 17.437], [3.888, 1.119, 20.981], [0.865, 6.351, 15.848], [6.736, 6.369, 22.984], [3.929, 9.871, 22.938], [9.151, 1.2, 18.826], [3.887, 8.123, 20.982], [1.846, 8.244, 18.563], [7.885, 1.119, 22.558], [1.164, 1.118, 21.177], [0.051, 9.866, 21.462], [3.545, 9.154, 17.591], [7.161, 4.698, 19.119], [9.835, 9.826, 19.239], [5.298, 2.868, 21.46], [7.92, 1.353, 12.998], [7.135, 8.568, 18.687], [0.02, 2.63, 19.361], [1.162, 4.619, 21.181], [1.488, 6.366, 22.999], [3.931, 6.369, 22.935], [0.948, 8.958, 16.954], [6.736, 9.87, 22.986], [6.839, 9.824, 14.843], [10.24, 4.097, 16.973], [9.133, 4.625, 20.976], [3.884, 4.623, 20.979], [9.177, 6.368, 22.94], [9.552, 0.056, 14.847], [1.164, 8.113, 21.18], [7.401, 9.219, 16.608], [5.297, 9.87, 21.463], [5.064, 8.093, 18.537], [5.557, 6.089, 19.338], [6.413, 8.12, 21.17], [8.437, 5.968, 18.409], [5.777, 8.089, 16.682], [2.452, 5.704, 15.837], [0.97, 5.592, 9.42], [8.176, 10.272, 13.75], [2.046, 9.984, 19.468], [3.293, 2.333, 15.204], [5.233, 4.53, 10.608], [3.725, 6.822, 15.301], [1.843, 3.869, 13.282], [8.221, 5.196, 15.37], [10.168, 1.399, 17.092], [9.264, 2.51, 14.708], [5.705, 4.838, 14.542], [4.323, 5.752, 14.028], [4.232, 8.953, 15.349], [0.942, 2.836, 14.374], [6.258, 4.488, 17.192]]}, "structure_after_r2SCAN": {"cell_angstrom": [10.5, 10.5, 28.0], "elements": "O O O O O Si Si O O O O O O O Si O O Si O O O Si Si Si Si O O Si O O O Si O Si O O O O O O O Si O O O Si O Si O O Si Si O O Si O Si O O Si Si O O O Si O Si O O Si O Si O O O O Hf Hf O Hf Hf O O O O O O O O Hf O O Hf Hf O Hf O Hf Hf O O O Hf O Hf Hf O Hf O Hf O O O O Hf O Hf Hf O Hf O Hf O Hf O O O O O O O O O O O O O O O Hf Hf Hf O O O O Al O Al O Ca Ca O Al O O Ca O Al Ca O O", "tags": "000100001100000111100001011101001111100100100110101111101101001110011110211212212211111222212122211111211222112122121222111211122212112221212112111111111111111111", "positions_angstrom": [[8.595, 2.858, 5.001], [7.49, 2.323, 7.311], [4.572, 2.184, 7.595], [4.641, 6.379, 12.162], [8.938, 7.068, 8.252], [7.246, 3.088, 5.902], [4.482, 1.883, 6.006], [7.182, 4.684, 6.184], [7.532, 3.432, 11.423], [4.506, 0.115, 9.354], [0.291, 10.341, 7.665], [3.583, 8.041, 5.549], [9.866, 8.601, 5.959], [5.073, 6.066, 6.113], [10.054, 2.414, 5.603], [9.83, 4.872, 11.355], [1.679, 5.155, 12.068], [4.823, 1.698, 9.139], [3.753, 2.367, 10.219], [5.875, 2.416, 5.322], [7.478, 7.368, 6.151], [3.532, 6.531, 6.153], [8.811, 2.454, 8.233], [4.433, 7.93, 11.718], [6.568, 6.095, 6.688], [8.818, 3.778, 9.146], [0.513, 7.367, 11.217], [3.925, 1.896, 11.763], [2.935, 6.519, 7.674], [6.209, 2.26, 9.782], [10.207, 0.818, 5.265], [3.209, 9.513, 6.137], [7.362, 3.207, 15.463], [0.696, 8.923, 10.852], [0.923, 9.752, 12.251], [3.352, 0.4, 11.913], [9.032, 1.16, 9.161], [2.65, 5.409, 5.339], [6.499, 6.269, 8.309], [3.152, 2.824, 12.785], [4.184, 0.282, 5.761], [2.167, 3.931, 5.88], [3.503, 4.984, 9.596], [8.343, 9.506, 7.778], [10.048, 2.59, 7.213], [7.652, 6.907, 9.277], [5.475, 2.006, 12.244], [9.527, 10.202, 8.675], [7.648, 5.755, 10.415], [0.786, 3.398, 5.177], [7.073, 4.837, 15.402], [2.429, 9.94, 12.813], [9.909, 9.396, 10.007], [4.162, 8.142, 10.131], [0.674, 5.758, 11.002], [2.064, 4.099, 7.515], [3.458, 9.374, 9.303], [3.247, 8.522, 12.706], [1.741, 9.798, 5.541], [8.509, 4.384, 10.597], [8.673, 8.107, 6.983], [3.147, 9.31, 7.739], [1.984, 9.38, 9.98], [5.758, 8.747, 12.147], [7.14, 9.21, 11.379], [3.262, 2.797, 5.476], [2.335, 5.307, 8.585], [7.27, 8.244, 10.062], [6.956, 0.228, 10.88], [6.939, 1.799, 11.455], [2.444, 10.485, 14.343], [0.245, 10.005, 6.075], [4.102, 3.354, 22.699], [4.902, 1.828, 16.885], [5.552, 3.754, 18.977], [1.661, 3.354, 22.76], [1.295, 3.342, 17.451], [2.81, 5.103, 22.334], [9.31, 8.603, 20.745], [9.22, 8.498, 18.662], [0.222, 6.852, 21.235], [9.351, 10.358, 22.696], [0.464, 7.411, 18.847], [2.937, 3.251, 18.802], [3.416, 7.097, 18.357], [5.236, 10.467, 19.156], [9.131, 8.468, 16.56], [9.35, 3.357, 22.698], [6.909, 3.355, 22.752], [2.809, 1.603, 22.333], [6.59, 1.606, 20.934], [2.853, 4.814, 16.875], [8.056, 5.105, 22.327], [3.94, 5.05, 18.619], [1.66, 10.351, 22.758], [0.223, 3.355, 21.229], [9.313, 1.611, 20.742], [0.893, 0.477, 15.705], [3.624, 1.116, 18.516], [8.036, 3.304, 18.656], [3.117, 4.873, 14.304], [2.329, 1.639, 16.736], [2.809, 8.602, 22.335], [7.748, 1.029, 17.36], [9.849, 6.404, 16.376], [5.472, 6.855, 21.225], [6.586, 5.106, 20.936], [8.057, 8.604, 22.327], [8.332, 9.13, 12.445], [6.589, 2.684, 17.279], [4.062, 1.606, 20.748], [1.072, 6.78, 15.558], [6.91, 6.856, 22.751], [4.103, 10.358, 22.705], [9.345, 1.685, 18.6], [4.061, 8.609, 20.748], [2.058, 8.706, 18.348], [8.059, 1.606, 22.325], [1.338, 1.604, 20.944], [0.225, 10.353, 21.229], [3.738, 9.554, 17.354], [7.377, 5.199, 18.906], [10.043, 10.326, 19.036], [5.472, 3.355, 21.226], [8.049, 1.506, 12.728], [7.342, 9.079, 18.465], [0.234, 3.074, 19.13], [1.336, 5.106, 20.948], [1.662, 6.852, 22.766], [4.105, 6.855, 22.702], [1.067, 9.441, 16.804], [6.91, 10.356, 22.753], [6.898, 10.202, 14.646], [10.452, 4.667, 16.923], [9.307, 5.111, 20.743], [4.059, 5.109, 20.745], [9.351, 6.854, 22.707], [9.629, 0.357, 14.682], [1.338, 8.599, 20.946], [7.579, 9.687, 16.406], [5.471, 10.356, 21.23], [5.272, 8.562, 18.331], [5.758, 6.577, 19.116], [6.588, 8.606, 20.936], [8.617, 6.484, 18.197], [5.99, 8.483, 16.498], [2.624, 6.064, 15.611], [0.97, 5.607, 9.415], [8.285, 10.476, 13.559], [2.263, 10.434, 19.271], [3.607, 2.605, 15.123], [5.297, 4.64, 10.528], [3.969, 7.069, 15.077], [1.954, 3.992, 13.281], [8.446, 5.634, 15.145], [10.328, 1.876, 16.844], [9.328, 2.71, 14.389], [5.937, 5.088, 14.321], [4.509, 5.922, 13.866], [4.496, 9.221, 15.08], [1.069, 3.026, 14.448], [6.516, 4.933, 16.973]]}, "run_times": ["melt and quench of 2 cells with the learned potential PET-MAD, 64 runs (162 atoms): 1,917 to 4,628 s each on 4 vCPUs (AMD EPYC, Intel Xeon).", "r²SCAN relaxation, 128 runs (162 atoms): 103 to 1,247 s each on 16 vCPUs (AMD EPYC, Intel Xeon).", "HSE06 single point, 4 runs (162 atoms): 404 to 486 s each on 16 vCPUs (AMD EPYC)."]}